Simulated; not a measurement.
{"material": "amorphous HfSiO₄", "defect": "Gd in place of Hf", "method": "These results are calculated by density functional theory, in the hybrid HSE06 unless a key names another functional. The film is modelled by 6 periodic cells, with no surface, which were chosen from 8 for a low energy, a wide gap and few dangling bonds. First the learned potential PET-MAD-S 1.6 quenched them from the melt at about 70 K/ps, with springs to keep hot anions from pairing. r²SCAN then aged each by keeping whichever of over 100 local disturbances lowered it, and r²SCAN+rVV10 relaxed it to zero stress. Plain r²SCAN then relaxed its atoms once more. Each site is a random Hf atom of a cell. The film only relaxes about the defect, and isn't melted or annealed with it, so an impurity that was there during growth may be bonded otherwise. Our plane-wave PAW DFT code relaxed each charge at fixed volume and spin, first in r²SCAN (500 eV) from distorted starts and from the neighbouring charges' structures, and then in HSE06 (450 eV) from the best of those, at Γ. Spin–orbit coupling and zero-point motion are left out. Charged cells have Kumagai and Oba's correction, and vertical levels that of Gake et al., both in our own code, with the film's dielectric constants from perturbation theory in r²SCAN, at Γ in one to three of its cells.", "known_error": "In our tests, mostly on vacancies, H and main-group guests in oxides and nitrides, a site's thermodynamic level in HSE06 moved by 0.05 eV in VASP at the same structures (root mean square), by 0.2 in a cell four times as large, and by 0.2 with 60% more starts, which moved a mean of six sites by 0.1. Most hardly moved, and a few by 1 eV or more. Those starts moved HSE06's vertical levels by 0.4 eV, and formation energies in both HSE06 and r²SCAN by 0.2, apart from two sites in Si₃N₄. Where we compared them, HSE06's gaps of such cells lay from about 1.5 eV under measured ones (SiO₂ and AlN) to about 1 over (Nb₂O₅), so whether a level near an edge is in a real film's gap isn't settled.", "check_against_measurements": "In HSE06, eleven vertical levels in amorphous oxides were 0.9 eV from measured absorption, photoemission and detrapping energies (root mean square), which misses our bar of 0.6, though an absorption also has the attraction that these leave out. The error in a change was 1.2 eV, against 2.1 for predicting none. HSE06's thermodynamic levels in two silicate glasses failed against redox potentials in melts: under 80% of pairs were in order, and changes were worse than predicting none. A melt compensates each charge and these cells don't, and the errors follow the defect's charge, by about 1 eV for each unit.", "warnings": ["Where a relaxed state has an unpaired hole on the film's anions, its spin was only tried parallel to the 4f shell's."], "definitions": "A level is the Fermi level at which two relaxed charges are equal in energy, whatever barrier lies between them. A vertical level keeps the atoms of its first charge, and has no attraction between electron and hole. Each method's edges are its own highest filled and lowest empty levels of the same cell with nothing added. They can be tail states, and they and the film's own traps can lie on the miscoordinated atoms that a fast quench leaves. U is the level at which a charge gains an electron less that at which it loses one. It is given only at sites where every carrier is on or beside the defect, and the spin on the Gd changes in both steps with no bond between anions made or broken, so its mean needn't be the difference of the mean levels. A carrier counts as spread if under about half of it lies in a sphere of 15 atoms' volume. So small a cell can't hold a shallow, hydrogen-like state. A state with no unpaired electron is spin-restricted. Each method has its own state of each charge, which is the lowest that it found, except that one with a spread carrier has to be 0.7 eV lower to count, and one with a carrier trapped elsewhere 0.5 eV. Charges that weren't tried can be lower, as the film itself can trap further carriers. A bond is any contact within 0.45 Å of the covalent radii's sum that no third atom bridges at over 80°. Formation energies have the Fermi level at the method's own valence edge, and exchange atoms with hcp Gd and hcp Hf. They leave out what the glass itself gained, where undoing the defect shows a gain. If the Gd held all the change, its formal valence would be the charge plus 4. An atom's spin or share is that in its Voronoi cell.", "charges_tried": ["0", "−1"], "site": "2 of 6", "place_angstrom": [6.47, 8.53, 9.3], "bonds_of_the_Hf_that_was_there_in_r2scan": "O at 2.00, O at 2.09, O at 2.12, O at 2.15, O at 2.17, O at 2.24, O at 2.31 Å", "the_host_cells_atoms_by_number_of_bonds_in_r2scan": {"Hf": {"5": 3, "6": 8, "7": 5, "8": 2}, "O": {"2": 35, "3": 32, "4": 5}, "Si": {"4": 18}}, "structure_before_relaxing_made_from_the_r2scan_host": {"lattice_angstrom": [[11.216, -0.168, -0.146], [-0.168, 11.274, -0.493], [-0.139, -0.49, 11.715]], "positions_angstrom": {"Hf1": [1.93, 1.25, 8.39], "Hf2": [2.91, 9.06, 1.54], "Hf3": [10.09, 8.39, 4.92], "Hf4": [0.16, 4.84, 1.02], "Hf5": [9.53, 5.81, 10.0], "Hf6": [2.87, 10.13, 9.76], "Hf7": [6.29, 4.38, 2.33], "Hf8": [3.73, 6.86, 9.02], "Hf9": [10.75, 9.46, 1.72], "Hf10": [5.75, 0.67, 1.84], "Hf11": [1.45, 8.65, 7.02], "Hf12": [9.83, 2.53, 3.53], "Hf13": [9.43, 9.12, 8.58], "Hf14": [6.83, 5.53, 8.17], "Hf15": [1.08, 7.36, 10.75], "Hf16": [6.08, 7.21, 0.32], "Hf17": [0.97, 0.13, 5.03], "O18": [9.74, 5.62, 2.14], "O19": [7.27, 0.01, 6.18], "O20": [1.06, 9.47, 5.3], "O21": [1.35, 10.7, 2.19], "O22": [5.61, 6.73, 10.04], "O23": [9.31, 8.12, 2.23], "O24": [11.22, 6.27, -0.28], "O25": [7.49, 9.39, 7.6], "O26": [4.58, 8.04, 1.12], "O27": [2.6, 1.83, 1.89], "O28": [9.45, 2.21, 8.17], "O29": [4.78, 4.81, 3.42], "O30": [7.71, 4.03, 3.76], "O31": [6.89, 4.81, 6.34], "O32": [3.09, 2.79, 7.92], "O33": [0.94, 1.02, 6.74], "O34": [7.64, 3.45, 0.33], "O35": [2.51, 5.75, 4.5], "O36": [10.19, -0.3, 8.95], "O37": [7.93, 9.89, 9.94], "O38": [8.47, 1.25, 4.09], "O39": [7.17, 4.47, 9.86], "O40": [9.7, 3.88, 11.03], "O41": [3.83, 0.64, 9.33], "O42": [7.16, 6.43, 2.04], "O43": [5.62, 9.14, 5.75], "O44": [0.48, 1.97, 9.48], "O45": [6.55, 2.37, 5.43], "O46": [9.89, 2.95, 1.48], "O47": [4.76, 4.96, 8.35], "O48": [11.25, 4.01, 7.08], "O49": [0.69, 6.78, 6.68], "O50": [2.0, 0.77, -0.49], "O51": [8.05, 7.11, 8.97], "O52": [5.71, 2.35, 10.27], "O53": [11.26, 1.35, 3.76], "O54": [1.95, -0.84, 8.53], "O55": [7.51, 0.28, 1.08], "O56": [3.42, 7.96, 6.87], "O57": [9.55, 10.2, 0.39], "O58": [0.28, 7.05, 3.86], "O59": [8.51, 6.8, -0.02], "O60": [8.97, 4.82, 8.13], "O61": [2.76, 0.8, 4.42], "O62": [4.92, 6.66, 5.15], "O63": [4.0, 4.26, 5.93], "O64": [10.4, 7.92, 9.88], "O65": [4.52, 8.95, 9.31], "O66": [2.79, 6.28, 10.58], "O67": [2.41, 8.95, 11.32], "O68": [0.91, 8.43, 1.08], "O69": [9.02, 3.35, 5.86], "O70": [3.8, 10.9, 1.83], "O71": [0.2, 5.91, 9.16], "O72": [5.77, 7.29, 7.58], "O73": [6.1, 0.27, 3.76], "O74": [1.98, 8.13, 9.0], "O75": [10.45, 9.96, 3.64], "O76": [1.57, 5.7, 2.08], "O77": [9.32, 1.36, 10.7], "O78": [4.89, 0.57, -0.14], "O79": [2.42, 5.34, 7.86], "O80": [9.3, 6.49, 4.73], "O81": [10.82, 4.25, 3.93], "O82": [3.54, 2.85, -0.38], "O83": [6.97, 9.04, -0.13], "O84": [8.25, 8.99, 5.14], "O85": [5.72, 2.57, 1.97], "O86": [-0.79, 8.85, 7.06], "O87": [5.74, 5.06, 0.31], "O88": [2.63, 7.98, 3.17], "O89": [1.11, 3.29, 0.37], "Si90": [7.08, 0.92, 4.85], "Si91": [2.23, 2.15, 0.32], "Si92": [10.29, 5.73, 3.76], "Si93": [9.19, 3.06, 0.0], "Si94": [7.47, 3.69, 5.36], "Si95": [4.91, 7.8, 6.26], "Si96": [8.21, -0.95, 0.35], "Si97": [8.7, 6.79, 1.59], "Si98": [3.6, 4.21, 7.48], "Si99": [6.42, 3.61, 10.97], "Si100": [4.05, 5.35, 4.75], "Si101": [7.13, 9.71, 6.02], "Si102": [10.17, 1.27, 9.29], "Si103": [1.81, 6.64, 3.36], "Si104": [4.61, 1.87, -1.09], "Si105": [2.7, 0.56, 2.85], "Si106": [0.77, 5.55, 7.69], "Si107": [9.69, 3.58, 7.34], "Gd108": [6.47, 8.53, 9.3]}}, "gap_in_hse06_ev": 6.01, "gap_in_r2scan_ev": 4.84, "levels": [{"charges": "0/−1", "above_valence_edge_in_hse06_ev": 0.85, "below_conduction_edge_in_hse06_ev": 5.16, "above_valence_edge_in_r2scan_ev": 0.2, "notes_on_hse06": ["Here a carrier lies mainly on the film's atoms beyond the defect's first neighbours at charge 0, in a trap that the film has anyway or that the defect made."]}], "states_in_hse06": [{"charge": "0", "unpaired_electrons": 8, "carriers": "some trapped elsewhere in the film", "lowest_of_the_charges_tried_at_fermi_levels": "below 0.85 eV", "formation_energy_in_r2scan_ev": 2.46, "bonds_of_the_added_Gd": "O at 2.13, O at 2.25, O at 2.30, O at 2.31, O at 2.40, O at 2.40, O at 2.50 Å", "atoms_with_most_spin": [{"atom": "Gd108", "spin": 6.97}, {"atom": "O24", "spin": 0.55, "from_the_added_atom_angstrom": 6.0, "bonds": "Hf at 2.08, Hf at 2.08, Hf at 2.33 Å"}, {"atom": "O68", "spin": 0.38, "from_the_added_atom_angstrom": 6.5, "bonds": "Hf at 2.07, Hf at 2.13, Hf at 2.34 Å"}], "other_minima": [{"uncorrected_energy_over_this_in_hse06_ev": 0.56, "unpaired_electrons": 8, "carriers": "on or beside the defect"}, {"uncorrected_energy_over_this_in_hse06_ev": 0.56, "unpaired_electrons": 8}], "unpaired_electrons_tried_in_either_method": [8], "starts": {"HSE06": 3, "r²SCAN": 9}, "largest_force_ev_per_angstrom": 0.021, "relaxed_positions_of_atoms_that_moved_over_0.15_angstrom": {"Hf4": [0.16, 4.76, 1.18], "O24": [11.22, 6.34, -0.09], "O25": [7.65, 9.5, 7.53], "O37": [8.13, 9.96, 10.04], "O40": [9.81, 3.96, 11.11], "O57": [9.59, 10.29, 0.53], "O65": [4.26, 8.89, 9.35], "O67": [2.24, 8.96, 11.33], "O68": [0.8, 8.24, 1.02], "O83": [7.05, 9.08, 0.03], "Gd108": [6.39, 8.75, 9.3]}}, {"charge": "−1", "unpaired_electrons": 7, "carriers": "on or beside the defect", "lowest_of_the_charges_tried_at_fermi_levels": "above 0.85 eV", "formation_energy_in_r2scan_ev": 2.66, "correction_included_in_hse06_ev": 0.14, "bonds_of_the_added_Gd": "O at 2.13, O at 2.26, O at 2.29, O at 2.31, O at 2.40, O at 2.41, O at 2.50 Å", "atoms_with_most_spin": [{"atom": "Gd108", "spin": 6.97}], "unpaired_electrons_tried_in_either_method": [7], "starts": {"HSE06": 1, "r²SCAN": 10}, "largest_force_ev_per_angstrom": 0.028, "relaxed_positions_of_atoms_that_moved_over_0.15_angstrom": {"Hf3": [9.77, 8.28, 4.85], "Hf9": [10.85, 9.41, 1.87], "Hf17": [1.13, 0.1, 5.09], "O20": [1.64, 9.64, 5.35], "O23": [9.35, 8.07, 2.42], "O25": [7.61, 9.49, 7.52], "O37": [8.22, 9.88, 10.06], "O43": [5.49, 9.24, 5.93], "O53": [11.25, 1.18, 3.7], "O57": [9.63, 10.2, 0.62], "O65": [4.28, 8.91, 9.33], "O75": [10.64, 9.8, 3.85], "O78": [5.04, 0.61, -0.16], "O80": [9.26, 6.32, 4.73], "O83": [7.06, 9.12, 0.08], "O84": [7.96, 8.9, 5.01], "O86": [-0.82, 8.89, 6.87], "Si96": [8.34, -0.94, 0.45], "Gd108": [6.4, 8.74, 9.34]}}]}